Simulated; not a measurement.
{"formula": "ScPtZn2", "space_group": "Fm-3m", "property": "orbital make-up of the electronic states", "method": {"name": "r²SCAN, with Löwdin's projections of the states", "program": "our DFT code", "known_error": "In our tests on 61 crystals, our DFT code and VASP agreed within 0.05 eV on a centre and 1 point on a share nine times in ten, but another choice of orbitals often changes a share by 10 to 60% of itself, and typically moves a centre by 0.1 eV, or by 0.3 for an early metal's d and 0.7 for a metal's p."}, "notes": ["Our DFT code projects the states on free atoms' orbitals, made orthogonal by Löwdin's method, and our own script averages over energy, so counts and shares are approximate.", "A shell's centre is the mean energy of the middle 80% of its filled states, over all its element's atoms, and its marks are the means around their 10% and 90% points. Its count includes its share of the bonds, so a formally empty shell has one too.", "In our tests against measurement (in arXiv:1505.05245 and arXiv:2007.11150), r²SCAN put the d states of Zn and Cd 1.6 to 3.2 eV too high.", "Energies are from the Fermi level, and states are counted down to −12 eV, or −17 for Sc 3d and Zn 3d. A shell may have gaps between its marks, so its centre is a mean and needn't be a level. Weight in a distant band can pull a mark far out, and the centre too.", "Densities of states are of both spins, and are converged to about 5%, except beside narrow peaks and in dips. Those at the Fermi level are averaged over about 0.1 eV, so beside a steep edge they take in its tail.", "The rest of the states lies in shells that aren't named, such as most elements' outer s, or in no orbital, as between the atoms. Most metals' empty p shells aren't projected on, so their neighbours' counts and shares take in part of that weight.", "The d shell of Sc is wide enough to take in part of the neighbours' states, so its weight in the filled states and at the Fermi level can be too high.", "These states are calculated without spin–orbit coupling, which would split Pt 5d."], "values": {"filled_shells": {"Sc 3d": {"electrons_per_atom": 2.3, "centre_eV": -2.14, "lower_mark_eV": -6.2, "upper_mark_eV": -0.3}, "Pt 5d": {"electrons_per_atom": 9.2, "centre_eV": -3.43, "lower_mark_eV": -5.4, "upper_mark_eV": -2.1}, "Zn 3d": {"electrons_per_atom": 9.9, "centre_eV": -7.42, "lower_mark_eV": -7.7, "upper_mark_eV": -6.9}}, "states_at_the_fermi_level_per_eV_per_atom": 0.32, "mean_states_per_eV_per_atom_in_ranges_from_the_fermi_level": {"−1.5 to 0 eV": 0.51, "−0.3 to 0 eV": 0.39, "0 to 0.3 eV": 0.28, "0 to 1.5 eV": 0.3}, "shares_at_the_fermi_level_percent": {"Sc 3d": 56, "Pt 5d": 14, "Zn 3d": 1, "the rest": 29}, "states_at_the_fermi_level_per_eV_per_atom_of_its_element": {"Sc 3d": 0.72, "Pt 5d": 0.18, "Zn 3d": 0.008}}, "structure": {"cell": {"a": 6.248}, "sites": [["Sc", "4a", 0, 0, 0], ["Pt", "4b", 0.5, 0.5, 0.5], ["Zn", "8c", 0.25, 0.25, 0.25]], "relaxed_in": "r²SCAN", "starting_structure": "a calculated one from the Open Quantum Materials Database"}, "ground_state": {"method": "r²SCAN", "program": "our DFT code", "energy_above_hull_meV_per_atom": 53, "magnetic_order": "none"}, "notes_on_the_results": {"notes": ["Within 1.5 eV of the Fermi level the density of states, per eV and atom and averaged over about 0.1 eV, is highest (0.74) at −0.55 eV. It stays above half of that from −1.28 to −0.12 eV. Within 1.5 eV of the Fermi level it is lowest (0.17) at +0.65 eV.", "The remaining notes are on the crystal's structure and ground state.", "The crystal's relaxation began in space group I4/mmm with 4 atoms in the primitive cell, and ended within 0.03 Å of the higher symmetry of space group Fm-3m.", "Another structure of this formula, one from OQMD in space group Pmmn, lies 29 meV per atom below the crystal."]}, "run_times": {"this_property": ["Our DFT code, r²SCAN single point with density of states (4 atoms, 11×11×11 k-mesh, 21×21×21 k-mesh for the density of states): 52 s on 4 vCPUs (Intel Xeon)."]}}